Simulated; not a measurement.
{"formula": "La2MgCoSn", "space_group": "P4/mmm", "property": "plasma frequency and Fermi velocity", "method": {"name": "r²SCAN", "program": "The DFT code and BoltzTraP2 26.3.1", "known_error": "In our tests on 28 metals, its plasma frequencies missed the measured ones by 13% in the median and were mostly too high, most of all in the magnets Fe and FeSn, at 1.7 and 2.6 times the measured."}, "notes": ["BoltzTraP2 interpolated the bands from 150 irreducible k-points. The sums over the Fermi surface are at 300 K, without spin–orbit coupling. The plasma frequency is Drude's, unscreened. All electrons are taken to have one mean free path λ, which isn't calculated. Correlations that make electrons heavier are left out.", "The remaining notes are on the crystal's structure and ground state.", "r²SCAN puts the magnetic metals Cr, Fe and Co too low in energy beside many of their compounds, so one that has been made can seem unstable, most of all where that element is among its competing phases."], "structure": {"cell": {"a": 5.15, "c": 5.029}, "sites": [["La", "2e", 0, 0.5, 0.5], ["Mg", "1a", 0, 0, 0], ["Co", "1b", 0, 0, 0.5], ["Sn", "1c", 0.5, 0.5, 0]], "relaxed_in": "r²SCAN", "starting_structure": "a calculated one from the Alexandria database"}, "values": {"plasma_frequency_eV": 3.25, "rms_fermi_velocity_1e5_m_per_s": 5.05, "resistivity_times_mean_free_path_1e-16_ohm_m2": 25.0, "lowest_plasma_frequency_eV": 2.57, "highest_plasma_frequency_eV": 3.54, "resistivity_times_mean_free_path_along_best_axis_1e-16_ohm_m2": 20.6, "resistivity_times_mean_free_path_along_worst_axis_1e-16_ohm_m2": 43.1}, "ground_state": {"method": "r²SCAN", "program": "dft", "energy_above_hull_meV_per_atom": 134, "magnetic_order": "none"}, "notes_on_the_results": {"notes": ["The plasma frequency is 3.54 eV in the ab plane and 2.57 along c, with a root mean square of 3.25. On their own k-mesh, these sums have 0.42 states per eV and atom at the Fermi level.", "The resistivity times λ is 20.6 × 10⁻¹⁶ Ω m² in the ab plane and 43.1 along c, with a harmonic mean of 25.0."]}, "run_times": {"this_property": ["r²SCAN single point with band energies, 3 runs (5 atoms, 320 k-points): from 9 s (bands at 70 k-points) to 15 s (bands at 320 k-points) on 4 vCPUs (AMD EPYC), summing to 36 s.", "BoltzTraP2, band interpolation and Boltzmann transport, 2 runs (5 atoms, 6 bands): 4 s (70 irreducible k-points) and 4 s (150 irreducible k-points) on 4 vCPUs (Intel Xeon).", "Together these used 2.9 vCPU-minutes."]}}